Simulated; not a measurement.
{"formula": "Dy5V2O12", "space_group": "P-1", "property": "relaxed structure and formation energy", "method": {"name": "r²SCAN+U (U = 1 eV on V)", "program": "our DFT code", "known_error": "On oxides and halides with a U in our tests, it missed measured formation enthalpies by 0.03 eV per atom and volumes by 1% on average. Its competing phases and elements may have used any of our builds. Put on one zero, their energies agreed within 0.13 meV per atom in nine of ten, but about one magnetic run in fifty ended in another state."}, "notes": ["A learned potential took the relaxation's first steps, and DFT finished it. No distortion of lower symmetry was looked for, except any that an order of spins or orbitals brings, so the crystal may be unstable against one.", "The hull is built from a list of measured and predicted phases of these elements, in the same method. Most of those were relaxed by a learned potential and then loosely by DFT, which in a few left the potential's cell as it was.", "The energies of the metals with a U, and of O₂, F₂ and Cl₂, each have a shift that is fitted to measured formation enthalpies.", "A label such as Dy1 counts that element's sites, in the structure's order.", "The formation energy is relative to hcp Dy (taken without spin, though weak 5d moments would lower that metal by about 20 meV per atom in r²SCAN with 4f frozen), V's fitted energy and O₂'s fitted energy.", "Dy is calculated as trivalent, with its 4f electrons held in the core, so their moment and levels are left out. Its PAW file is pslibrary's, regenerated with an added f projector that was set by agreement with VASP.", "Holding 4f in the core leaves false steps in formation energy from one lanthanide to the next. In our tests against measurement, and relative to La₂O₃, the sesquioxides in plain r²SCAN are bound too weakly by 0.4 eV for each Pr, 0.25 for Nd and 0.1 for Sm, and too strongly by up to 0.1 for Tb to Er and 0.2 for Tm. Gd's and Lu's, with 4f in the valence, are 0.15 and 0.2 too weak on that scale. The steps are smaller in alloys. The energy above the hull mostly cancels these steps. A frozen 4f shell overstates the lanthanides' contraction. In our r²SCAN tests against measured cells, insulators' volumes were typically 2% too large with Pr or Nd and 1 to 2% too small with Dy to Tm, against 0.5% too large with Y, La or Lu.", "Its gap is called direct or indirect in the zone of the magnetic cell, which is twice as large as the crystal's primitive cell and folds its bands.", "In our tests on six oxides and oxyhalides of Ti or V with one d electron, the gap in r²SCAN with a U was 0.1 to 0.7 eV too narrow in three, but about 0.8 too wide in the three whose measured gaps are only 0.1 to 0.2 eV.", "r²SCAN+U can choose the wrong magnetic order, or give one to a crystal that really has none.", "A U can give moments to a compound with one d electron that really has none, as it does the metal SrVO₃, and VO₂, whose ions really pair."], "caution": "Some of these results are doubtful; see the notes after them.", "values": {"formation_energy_eV_per_atom": -3.544, "energy_above_hull_meV_per_atom": 8, "band_gap_eV": 1.05, "gap_is_direct": true, "least_direct_gap_eV": 1.05, "density_g_per_cm3": 7.63, "volume_Å3_per_atom": 12.68, "magnetic_order_without_4f_moments": "antiferromagnetic", "kind_of_order_is_decided_in_this_method": true, "net_moment_without_4f_moments_μB_per_formula_unit": 0.0, "dimensions_of_bonding": 3, "is_polar": false, "nearest_neighbours_Å": {"V–O": 1.79, "Dy–O": 2.27}, "neighbours": {"Dy1": "6 O at 2.29 Å [DyO₆ octahedron, angles 78 to 102°]", "Dy2 and Dy3": "7 O at 2.27 to 2.42 Å", "V": "6 O at 1.79 to 2.18 Å [VO₆ octahedron, uneven bonds, angles 81 to 100°]", "O1": "2 V at 1.79 and 2.00 Å (90° apart) and 1 Dy at 2.29 Å", "O2 and O4": "4 Dy at 2.27 to 2.30 Å", "O3 and O5": "1 V at 1.83 to 1.84 Å and 3 Dy at 2.30 to 2.42 Å", "O6": "2 V at 1.87 and 2.18 Å and 2 Dy at 2.28 and 2.31 Å"}, "shortest_distances_of_other_pairs_Å": {"V–V": 2.7, "Dy–V": 3.22, "Dy–Dy": 3.44}, "lowest_mixture_of_other_formulas": [{"formula": "DyVO4", "space_group": "I4_1/amd", "share_of_atoms": 0.474, "formation_energy_eV_per_atom": -3.245, "structure_is_from": "the Materials Project"}, {"formula": "Dy2O3", "space_group": "Ia-3", "share_of_atoms": 0.395, "formation_energy_eV_per_atom": -4.0, "structure_is_from": "the Materials Project"}, {"formula": "DyVO3", "space_group": "Pnma", "share_of_atoms": 0.132, "formation_energy_eV_per_atom": -3.318, "structure_is_from": "the Materials Project"}], "energy_above_that_mixture_meV_per_atom": 8}, "structure": {"cell": {"a": 5.75, "b": 6.692, "c": 7.257, "alpha": 105.64, "beta": 90.26, "gamma": 115.28}, "sites": [["Dy", "1a", 0, 0, 0], ["Dy", "2i", 0.3073, 0.619, 0.6691], ["Dy", "2i", 0.3079, 0.6123, 0.1416], ["V", "2i", 0.233, 0.0003, 0.4786], ["O", "2i", 0.0035, 0.0019, 0.685], ["O", "2i", 0.0952, 0.6909, 0.9219], ["O", "2i", 0.1014, 0.685, 0.4244], ["O", "2i", 0.4047, 0.3069, 0.076], ["O", "2i", 0.416, 0.3164, 0.5802], ["O", "2i", 0.4865, 0.0002, 0.3182]], "relaxed_in": "r²SCAN+U (U = 1 eV on V)", "before_relaxation": {"source": "a calculated one from the Alexandria database", "space_group": "C2/m", "cell": {"a": 12.227, "b": 5.788, "c": 7.329, "beta": 107.51}, "sites": [["Dy", "2a", 0, 0, 0], ["Dy", "4i", 0.3058, 0, 0.1416], ["Dy", "4i", 0.3107, 0, 0.6702], ["V", "4h", 0, 0.233, 0.5], ["O", "4i", 0.0005, 0, 0.6863], ["O", "4i", 0.4999, 0, 0.3221], ["O", "8j", 0.1537, 0.2506, 0.0762], ["O", "8j", 0.1597, 0.2577, 0.5795]]}}, "notes_on_the_results": {"notes": ["The crystal's relaxation began in space group C2/m with 19 atoms in the primitive cell, and didn't keep that symmetry.", "Through its 6 O, Dy1 shares edges with 2 Dy, and corners with 8 Dy (Dy–O–Dy 123 to 124°) and 4 V. Through its 7 O, Dy2 shares edges with 6 Dy and 2 V, and corners with 3 Dy and 2 V. Through its 7 O, Dy3 shares edges with 7 Dy and 2 V, and corners with 3 Dy. Through its 6 O, V shares edges with 4 Dy and 2 V, and corners with 4 Dy.", "Another structure of this formula, one from Alexandria in space group C2/m, lies 2 meV per atom above the crystal, which counts as a tie, and has nearly the same volume.", "The pattern of the opposed spins is in doubt, since the order that was lowest in rougher runs seems to lack a change of structure by which the ground state gained.", "Occupations of the d shells' natural orbitals, out of 1 for each spin, with U = 1 eV on V: V, majority 0.63, 0.38, 0.34, 0.27, 0.24 and minority 0.36, 0.33, 0.24, 0.22, 0.17."]}, "run_times": {"relaxation_and_ground_state": ["The learned potential PET-OMat, first guess at the structure, which DFT may not use (19 atoms): 9 s on 4 vCPUs (Intel Xeon).", "Our DFT code, r²SCAN+U single point, 30 runs: from 9 s (19 atoms, 50 k-points, light settings) to 4.4 min (38 atoms, 80 k-points, spin-polarised) on 4 vCPUs, summing to 30 min.", "Our DFT code, r²SCAN+U single point, 3 runs (spin-polarised): from 4 s (38 atoms, 32 k-points, light settings) to 6 s (38 atoms, 200 k-points) on one H100 GPU, summing to 15 s.", "Our DFT code, r²SCAN+U single point, 3 runs (38 atoms, 200 k-points, spin-polarised): 73 s to 1.8 min each on 16 vCPUs, summing to 4.8 min.", "Our DFT code, r²SCAN+U search for the lowest filling of the orbitals (19 atoms, 15 k-points, spin-polarised, light settings): 2.1 min on 4 vCPUs (Intel Xeon 6975P-C).", "Our DFT code, r²SCAN+U relaxation (19 atoms, 100 k-points, spin-polarised, 6 steps): 68 s on 4 vCPUs (Intel Xeon Platinum 8375C).", "Our DFT code, r²SCAN+U relaxation, 3 runs (spin-polarised): from 46 s (19 atoms, 200 k-points, 6 steps) to 83 s (38 atoms, 105 k-points, 6 steps) on 16 vCPUs (AMD EPYC), summing to 3.1 min.", "Our DFT code, r²SCAN+U relaxation (38 atoms, 48 k-points, spin-polarised, 6 steps): 7 s on one H100 GPU.", "Our DFT code, r²SCAN+U single point with band energies (38 atoms, 200 k-points, bands at 108 k-points, spin-polarised): 8 s on one H100 GPU.", "Our DFT code, r²SCAN+U single point with band energies (38 atoms, 200 k-points, bands at 67 k-points, spin-polarised): 2.1 min on 16 vCPUs (AMD EPYC).", "Together these used 4.9 vCPU-hours and 30 s of an H100."]}}